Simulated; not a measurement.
{"formula": "YFeBC", "space_group": "P4/nmm", "property": "plasma frequency and Fermi velocity", "method": {"name": "r²SCAN", "program": "The DFT code and BoltzTraP2 26.3.1", "known_error": "In our tests on 28 metals, its plasma frequencies missed the measured ones by 13% in the median and were mostly too high, most of all in the magnets Fe and FeSn, at 1.7 and 2.6 times the measured."}, "notes": ["BoltzTraP2 interpolated the bands from 476 irreducible k-points. The sums over the Fermi surface are at 300 K, without spin–orbit coupling. The plasma frequency is Drude's, unscreened. All electrons are taken to have one mean free path λ, which isn't calculated. Correlations that make electrons heavier are left out.", "These are the figures of the magnetic order that is given, and can change much with that order.", "The remaining notes are on the crystal's structure and ground state.", "r²SCAN puts the magnetic metals Cr, Fe and Co too low in energy beside many of their compounds, so one that has been made can seem unstable, most of all where that element is among its competing phases.", "r²SCAN can give a metal moments that are too large, or that the real one lacks, and can choose the wrong order."], "caution": "The crystal's structure or ground state is in some doubt; see the notes after the results.", "values": {"plasma_frequency_eV": 3.29, "rms_fermi_velocity_1e5_m_per_s": 3.44, "resistivity_times_mean_free_path_1e-16_ohm_m2": 17.9, "lowest_plasma_frequency_eV": 3.17, "highest_plasma_frequency_eV": 3.36, "resistivity_times_mean_free_path_along_best_axis_1e-16_ohm_m2": 16.6, "resistivity_times_mean_free_path_along_worst_axis_1e-16_ohm_m2": 21.5, "spin_polarisation_of_current_percent": 18}, "structure": {"origin_choice": 2, "cell": {"a": 3.532, "c": 8.037}, "sites": [["Y", "2c", 0.25, 0.25, 0.34], ["Fe", "2a", 0.75, 0.25, 0], ["B", "2c", 0.25, 0.25, 0.827], ["C", "2c", 0.25, 0.25, 0.6446]], "relaxed_in": "r²SCAN", "starting_structure": "a calculated one from the Alexandria database"}, "ground_state": {"method": "r²SCAN", "program": "dft", "energy_above_hull_meV_per_atom": 61, "magnetic_order": "ferromagnetic", "kind_of_order_is_decided_in_this_method": false}, "notes_on_the_results": {"notes": ["The plasma frequency is 3.36 eV in the ab plane and 3.17 along c, with a root mean square of 3.29.", "The resistivity times λ is 16.6 × 10⁻¹⁶ Ω m² in the ab plane and 21.5 along c, with a harmonic mean of 17.9.", "The mean plasma frequency is 2.53 eV for the majority spin and 2.11 eV for the minority spin, which add in squares. In these sums the two spins have 0.14 and 0.30 states per eV and atom, with root-mean-square velocities of 4.74 and 2.65 × 10⁵ m/s. With one relaxation time, the current's spin polarisation is 18%, in favour of the majority spin.", "The remaining notes are on the crystal's structure and ground state.", "The magnetic order is undecided, since the lowest states are too close to rank with confidence."]}, "run_times": {"this_property": ["r²SCAN single point with band energies, 5 runs (8 atoms, 1,024 k-points, spin-polarised): from 6 s (bands at 84 k-points) to 16 s (bands at 476 k-points) on 16 vCPUs (AMD EPYC), summing to 64 s.", "BoltzTraP2, band interpolation and Boltzmann transport, 3 runs (8 atoms, 10 bands): from 10 s (196 irreducible k-points) to 14 s (476 irreducible k-points) on 4 vCPUs (AMD EPYC), summing to 35 s.", "Together these used 19 vCPU-minutes."]}}